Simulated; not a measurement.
{"formula": "La2O2(SO4)", "space_group": "C2/c", "property": "sound speeds, the Debye temperature, and rough estimates of the thermal conductivity", "method": {"name": "Christoffel's equation for sound, starting from the crystal as relaxed in LAK", "program": "VASP 6.6.1", "run_in": "LAK", "by_quantity": ["Debye temperature, longitudinal speed of sound, transverse speed of sound: LAK, from the elastic constants"], "in_general": "The elastic constants, from strained cells in the ground state's own method, give the speeds and the Debye temperature. Cahill's model gives the conductivity of a glass, and Slack's formula a rough one for the crystal, with no scattering calculated and the anharmonicity guessed from Poisson's ratio. In our test on 51 measured crystals, with r²SCAN's elastic constants, Slack's was typically off by a factor of 2.6, either way. The ground state's own program gives the stresses. Our own scripts fit the elastic constants to them, and apply the published formulas."}, "structure": {"cell": {"a": 14.503, "b": 4.315, "c": 8.447, "beta": 107.05}, "sites": [["La", "8f", 0.167, 0.0049, 0.0835], ["S", "4e", 0, 0.4416, 0.25], ["O", "8f", 0.001, 0.2395, 0.3932], ["O", "8f", 0.0881, 0.3671, 0.7927], ["O", "8f", 0.2475, 0.4873, 0.6237]], "relaxed_in": "LAK", "starting_structure": "a calculated one from the Materials Project"}, "values": {"longitudinal_sound_speed_of_a_polycrystal_in_km/s": 5.59, "shear_sound_speed_of_a_polycrystal_in_km/s": 2.79, "Debye_mean_of_the_sound_speeds_in_km/s": 3.11, "highest_sound_speed_in_any_direction_in_km/s": 5.88, "lowest_sound_speed_in_any_direction_in_km/s": 2.43, "acoustic_impedance_of_a_polycrystal_in_MRayl": 29.8, "Debye_temperature_from_the_elastic_constants_in_K": 384, "least_lattice_thermal_conductivity_at_300_K_by_Cahill's_model_in_W/(m_K)": 0.94, "lattice_thermal_conductivity_at_300_K_by_Slack's_formula_in_W/(m_K)": 2.3}, "notes_on_the_results": {"notes": ["Sound, from the elastic constants by VASP's LAK: in a polycrystal 5.59 km/s lengthwise and 2.79 in shear, from a bulk modulus of 111 GPa, a shear modulus of 41.5 GPa and a density of 5.33 g/cm³. Its acoustic impedance is 29.8 MRayl.", "The three waves' speeds in km/s are 5.49, 2.80 and 2.50 along a; 5.50, 3.46 and 2.43 along b; 5.52, 3.46 and 2.99 along c. Over all directions they range from 2.43 to 5.88.", "Debye temperature: 384 K, from a mean speed of 3.11 km/s, which is over the single crystal's directions and weights the slowest waves most.", "Cahill's model gives 0.94 W/(m K) at 300 K for the conductivity that its lattice would have as a glass, which is roughly the least that it could have.", "Slack's formula gives 2.3 W/(m K) at 300 K, for 18 atoms in the primitive cell and a Grüneisen parameter of 2.01, which is only guessed from Poisson's ratio, 0.33. No scattering of phonons was calculated."]}, "run_times": {"this_calculation": ["The learned potential PET-OMat, finite-difference Hessian to precondition DFT's relaxation, 9 runs (18 atoms): 9 to 16 s each on 4 vCPUs, summing to 2.0 min.", "VASP, LAK relaxation in a fixed cell for the elastic constants, 8 runs (18 atoms, 80 k-points): from 15 min (3 steps) to 56 min (16 steps) on 16 vCPUs, summing to 3.6 h.", "VASP, LAK relaxation in a fixed cell for the elastic constants, unconverged (18 atoms, 80 k-points, 26 steps): 60 min on 16 vCPUs (Intel Xeon).", "VASP, LAK single point for the elastic constants (18 atoms, 80 k-points): 3.9 min on 16 vCPUs (Intel Xeon).", "Together these used 75 vCPU-hours."]}}